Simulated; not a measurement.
{"formula": "MgGa2HfO6", "space_group": "R3", "property": "band gap", "method": {"name": "HSE06, without phonons or spin–orbit coupling, but for the values that name the coupling", "program": "dft", "known_error": "In our tests on crystals other than halides to which it gave 4 to 6 eV, HSE06 missed 14 measured band gaps by 0.4 eV on average, nearly always too narrow, and 28 edges of absorption by as much, either way."}, "notes": ["HSE06's band edges were sought on its k-mesh, at points where the ground state's bands lie at or near their edges, and where its own levels pointed to a narrower gap. So a place that symmetry doesn't fix is usually taken from those bands, and is only rough.", "The change that spin–orbit coupling makes to the gap is from HSE06 made self-consistent with it.", "Coordinates of k are in the reciprocal axes of the conventional cell."], "values": {"band_gap_eV": 5.44, "gap_type": "indirect", "valence_top_at": "near k = (0, 0, 0.62)", "conduction_bottom_at": "Γ", "least_direct_gap_eV": 5.48, "least_direct_gap_at": "Γ", "band_gap_with_spin_orbit_eV": 5.41, "least_direct_gap_with_spin_orbit_eV": 5.45}, "structure": {"cell": {"a": 5.135, "c": 13.775}, "sites": [["Mg", "3a", 0, 0, 0], ["Ga", "3a", 0, 0, 0.2137], ["Ga", "3a", 0, 0, 0.7077], ["Hf", "3a", 0, 0, 0.4964], ["O", "9b", 0.0405, 0.3528, 0.7729], ["O", "9b", 0.0441, 0.6869, 0.2725]], "relaxed_in": "r²SCAN", "starting_structure": "a calculated one from the Alexandria database"}, "ground_state": {"method": "r²SCAN", "program": "dft", "energy_above_hull_meV_per_atom": 103, "band_gap_eV": 4.4, "band_gap_with_spin_orbit_eV": 4.38, "magnetic_order": "none"}, "notes_on_the_results": {"notes": ["At their nearest, the two edges' k-points lie 0.29 Å⁻¹ apart."]}, "run_times": {"this_property": ["HSE06 single point with band energies, 2 runs (10 atoms): 11 s (50 k-points, bands at 1 k-point) and 18 s (4×4×4 k-mesh, bands at 3 k-points) on 16 vCPUs (AMD EPYC).", "HSE06+SOC single point with band energies (10 atoms, 50 k-points, bands at 1 k-point): 49 s on 16 vCPUs (AMD EPYC).", "Together these used 21 vCPU-minutes."]}}